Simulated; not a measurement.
{"formula": "BNH3F3", "space_group": "Pbca", "property": "effective masses", "method": {"name": "r²SCAN+rVV10 without spin–orbit coupling or phonons, as the bare bands' conductivity masses, averaged over each edge's carriers at 300 K", "program": "The DFT code and BoltzTraP2 26.3.1"}, "notes": ["A carrier's mass is the harmonic mean over directions.", "The distance to the next band is the least at one k-point, among the states within 0.1 eV of the edge.", "The remaining notes are on the crystal's structure and ground state.", "In a crystal of molecules, the gap in r²SCAN+rVV10 was typically 35 to 45% narrower than by G₀W₀ in our tests."], "caution": "Some of these results are doubtful; see the notes after them.", "structure": {"cell": {"a": 7.814, "b": 9.075, "c": 7.811}, "sites": [["B", "8c", 0.1019, 0.1723, 0.1636], ["N", "8c", 0.2349, 0.0913, 0.0462], ["H", "8c", 0.1443, 0.5912, 0.0966], ["H", "8c", 0.202, -0.0161, 0.0256], ["H", "8c", 0.2423, 0.1404, 0.9287], ["F", "8c", 0.0552, 0.6746, 0.4215], ["F", "8c", 0.086, 0.0945, 0.317], ["F", "8c", 0.1596, 0.185, 0.6951]], "relaxed_in": "r²SCAN+rVV10", "starting_structure": "a measured one from the Crystallography Open Database"}, "values": {"electron_mass_mₑ": 0.62, "electron_density_of_states_mass_mₑ": 0.61, "effective_density_of_conduction_states_at_300_K_per_cm3": 1.2e+19, "conduction_bottom_at": "Γ", "distance_to_the_next_conduction_band_eV": 1.49, "hole_mass_mₑ": 9.3, "hole_masses_by_direction_mₑ": {"along a": 6.1, "along c": 10, "along b": 16}, "hole_density_of_states_mass_mₑ": 9.4, "effective_density_of_valence_states_at_300_K_per_cm3": 7.3e+20, "valence_top_at": "Γ", "distance_to_the_next_valence_band_eV": 0.0}, "ground_state": {"method": "r²SCAN+rVV10", "program": "dft", "energy_above_hull_meV_per_atom": 0, "magnetic_order": "none"}, "notes_on_the_results": {"notes": ["The remaining notes are on the crystal's structure and ground state.", "Its volume ends 7% smaller than in the measured structure from which it began. The calculation leaves out thermal and zero-point expansion."], "on_the_method": {"known_error": "We have no test on crystals of molecules or on bands as narrow as its holes', whose masses depend strongly on the functional, and whose real carriers often hop as small polarons."}}, "run_times": {"this_property": ["r²SCAN+rVV10 single point with band energies, 5 runs (64 atoms, 3×3×3 k-mesh): from 13 s (bands at 26 k-points) to 68 s (bands at 117 k-points) on 16 vCPUs (AMD EPYC), summing to 4.1 min.", "BoltzTraP2, band interpolation and Boltzmann transport (64 atoms, 19 bands, 252 irreducible k-points): 5 s on 4 vCPUs (AMD EPYC).", "Together these used 66 vCPU-minutes."]}}